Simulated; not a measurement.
{"formula": "CsRbCO3", "space_group": "C2/c", "property": "band gap", "method": {"name": "HSE06, without phonons or spin–orbit coupling, but for the values that name the coupling", "program": "dft", "known_error": "In our tests on crystals other than halides to which it gave 4 to 6 eV, HSE06 missed 14 measured band gaps by 0.4 eV on average, nearly always too narrow, and 28 edges of absorption by as much, either way."}, "structure": {"cell": {"a": 6.158, "b": 10.698, "c": 6.961, "beta": 94.65}, "sites": [["Cs", "4e", 0, 0.332, 0.25], ["Rb", "4a", 0, 0, 0], ["C", "4e", 0, 0.6655, 0.25], ["O", "4e", 0, 0.7864, 0.25], ["O", "8f", 0.176, 0.3949, 0.7196]], "relaxed_in": "r²SCAN", "starting_structure": "a calculated one, made by putting other elements into a structure from the Materials Project or the Crystallography Open Database and relaxing it with the learned potential PET-OMat"}, "values": {"band_gap_eV": 5.52, "gap_type": "direct", "valence_top_at": "Γ", "conduction_bottom_at": "Γ", "least_direct_gap_eV": 5.52, "band_gap_with_spin_orbit_eV": 5.53}, "ground_state": {"method": "r²SCAN", "program": "dft", "energy_above_hull_meV_per_atom": 0, "band_gap_eV": 4.41, "magnetic_order": "none"}, "notes_on_the_results": {"notes": ["The gap with spin–orbit coupling is HSE06's, plus the 0.01 eV that the coupling adds to the gap in r²SCAN on this structure."]}, "run_times": {"this_property": ["HSE06 single point with band energies (12 atoms, 3×3×3 k-mesh, bands at 5 k-points): 26 s on 16 vCPUs (Intel Xeon).", "r²SCAN+SOC single point with band energies (12 atoms, 45 k-points, with a search for the band edges over many further k-points): 6 s on 16 vCPUs (AMD EPYC).", "Together these used 8.5 vCPU-minutes.", "Of these, the runs added for a study of the band edges with spin–orbit coupling (methods run: r²SCAN+SOC) used 96 vCPU-seconds.", "A calculation may also rest on runs that weren't added for it."]}}